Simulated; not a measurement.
{"formula": "Rb2Cu2CrS4", "space_group": "P4_2/mcm", "property": "band gap and magnetic moments under pressure", "method": {"name": "r²SCAN, from cells of slightly less and more volume with the shape and atoms relaxed, at 0 K", "program": "dft", "known_error": "In our tests of r²SCAN on nine mostly stiff crystals without moments, the gap's dE/d ln V was on average 1.0 eV from the measured one and its dE/dP 7 meV per GPa, though a soft crystal's error per GPa can be many times that, and those tests say nothing of a magnet's slopes."}, "notes": ["The remaining notes are on the crystal's structure and ground state.", "r²SCAN can choose the wrong magnetic order, or give one to a crystal that really has none."], "caution": "The crystal's structure or ground state is in some doubt; see the notes after the results.", "values": {"gap_slope_with_pressure_meV_per_GPa": -60.8, "gap_slope_with_log_volume_eV": 2.12, "least_direct_gap_slope_with_log_volume_eV": 1.33, "log_moment_slope_with_log_volume": 0.25, "hydrostatic_bulk_modulus_GPa": 34.9}, "structure": {"cell": {"a": 5.615, "c": 13.009}, "sites": [["Rb", "4i", 0.2619, 0.2619, 0], ["Cu", "4e", 0, 0.5, 0.25], ["Cr", "2b", 0, 0, 0.25], ["S", "8o", 0.232, 0.232, 0.3435]], "relaxed_in": "r²SCAN", "starting_structure": "a guess, made by putting other elements into another crystal's structure, and relaxing or resizing it with learned potentials"}, "ground_state": {"method": "r²SCAN", "program": "dft", "energy_above_hull_meV_per_atom": 0, "band_gap_eV": 0.26, "magnetic_order": "ferromagnetic", "kind_of_order_is_decided_in_this_method": false}, "notes_on_the_results": {"notes": ["With 1% less and more volume (steps of 0.01 in ln V), and the shape and atoms relaxed, in the same magnetic order, the pressure changes by +0.36 and −0.34 GPa, which is a bulk modulus of 34.9 GPa. Each 1% of volume changes a by 0.27% and c by 0.46%.", "The r²SCAN gap changes by −22 meV when squeezed and by +21 meV when stretched, so dE/d ln V is 2.12 eV and dE/dP is −60.8 meV per GPa.", "The least direct gap changes by −13 meV when squeezed and by +13 meV when stretched, so its dE/d ln V is 1.33 eV and its dE/dP is −38.0 meV per GPa.", "The integral of the spin density's size, which is 0.29 μB per atom, changes by −0.25% when squeezed and by +0.25% when stretched, so d ln m/d ln V is 0.25. The net moment doesn't change.", "The remaining notes are on the crystal's structure and ground state.", "The magnetic order is undecided, since the lowest states are too close to rank with confidence.", "The gap depends on the order: in r²SCAN and on the same k-points, another state, with opposed spins and no net moment, has a gap that is 0.18 eV wider.", "Calculated moments can open a gap as narrow as this crystal's in one that is really a metal, as r²SCAN's do in TaSe₂, though a real gap may also be wider."]}, "run_times": {"this_property": ["r²SCAN relaxation in a fixed cell, 5 runs (18 atoms, 100 k-points, spin-polarised): from 9 s to 49 s (both of those: 1 step) on 16 vCPUs, summing to 95 s.", "r²SCAN single point with band energies, 3 runs (18 atoms, 100 k-points, spin-polarised): from 10 s (bands at 41 k-points) to 14 s (bands at 59 k-points) on 16 vCPUs (AMD EPYC), summing to 36 s.", "Together these used 35 vCPU-minutes."]}}